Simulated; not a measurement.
{"formula": "GaSb", "space_group": "F-43m", "property": "surface energy and band edges", "of": {"face": "(1 1 0)", "termination": "GaSb, with GaSb at 2.16 Å beneath it as cut"}, "method": {"name": "r²SCAN+rVV10 on a slab, with HSE06 for the band edges that are marked so", "program": "dft", "known_error": "In our tests on ten faces, ionisation energies were on average 0.4 eV off in HSE06 and 0.8 in r²SCAN, and up to 1.1 and 1.7 too low (MgO), and seven faces' affinities 0.3 and 0.4 eV off on average, and up to 0.9 and 1.2; the surface energy is untested."}, "notes": ["The cut breaks 7.6 Ga–Sb (2.64 Å) bonds per nm², for the two new faces together.", "The slab is bare and stoichiometric. A learned potential (PET-OMat) chose its cut and starting positions, from which r²SCAN+rVV10 relaxed it, with its middle held. A reconstruction may have been missed.", "The remaining notes are on the crystal's structure and ground state.", "Without spin–orbit coupling, a narrow gap in r²SCAN+rVV10 of a compound of Sb, Te, Hg or Tl can be too wide as well as too narrow.", "With spin–orbit coupling a gap in r²SCAN+rVV10 is usually too narrow, so it needn't be nearer the real one than the gap without."], "values": {"surface_energy_J_per_m2": 0.69, "ionisation_energy_eV": 4.65, "electron_affinity_eV": 4.14, "ionisation_energy_hse06_eV": 4.79, "electron_affinity_hse06_eV": 3.91, "gap_at_face_eV": 0.51, "tensile_surface_stress_averaged_over_directions_N_per_m": 0.5, "outer_atoms_move_out_from_slab_middle_A": {"Sb": 0.28, "Ga": -0.5}}, "measured": ["The measured ionisation energy is 4.91 eV, on the (110) face (quoted by Cipriano et al., Nanoscale, 2020).", "A measured value depends on the face, and on how clean and flat the surface was.", "Measured: electron affinity 4.06 eV (single crystal, (110) face, photoelectric threshold minus gap).", "Measured: ionisation energy 4.79 eV (single crystal, (110) face, 1x1 surface).", "Measured: ionisation energy 4.76 eV (single crystal, (110) face, photoelectric threshold)."], "structure": {"cell": {"a": 6.104}, "sites": [["Ga", "4a", 0, 0, 0], ["Sb", "4c", 0.25, 0.25, 0.25]], "relaxed_in": "r²SCAN+rVV10", "starting_structure": "a calculated one from the Materials Project", "slab": {"atoms": 20, "thickness_A": 21.6, "surface_cell": {"a": 4.32, "b": 6.1, "gamma": 90.0}}}, "ground_state": {"method": "r²SCAN+rVV10", "program": "dft", "energy_above_hull_meV_per_atom": 0, "magnetic_order": "none"}, "notes_on_the_results": {"notes": ["The values leave out spin–orbit coupling, which takes the crystal's gap from 0.51 to 0.30 eV, and can move both band edges."]}, "run_times": {"this_property": ["The learned potential PET-OMat, first guess at the structure, which DFT may not use (2 atoms): 9 s on 4 vCPUs (AMD EPYC).", "The learned potential PET-OMat, screening and relaxations of candidate slabs, 4 runs (at most 128 atoms): from 22 s (1 face) to 77 s (7 faces) on 16 vCPUs (AMD EPYC), summing to 2.8 min.", "r²SCAN+rVV10 relaxation in a fixed cell, 6 runs (cell with vacuum): from 31 s (14 atoms, 24 k-points, 3 steps) to 17 min (44 atoms, 9 k-points, 5 steps) on 16 vCPUs, summing to 28 min.", "r²SCAN+rVV10 single point, 9 runs: from 4 s (2 atoms, 490 k-points) to 34 s (14 atoms, 35 k-points, cell with vacuum) on 4 vCPUs (AMD EPYC), summing to 2.5 min.", "r²SCAN+rVV10 single point, 10 runs: from 22 s (12 atoms, 169 k-points, cell with vacuum) to 6.8 min (44 atoms, 56 k-points, cell with vacuum) on 16 vCPUs, summing to 22 min.", "r²SCAN+rVV10 single point with band energies, 3 runs (cell with vacuum): from 34 s (20 atoms, 35 k-points, bands at 26 k-points) to 11 min (44 atoms, 16 k-points, bands at 20 k-points) on 16 vCPUs, summing to 14 min.", "r²SCAN+rVV10 single point with band energies (2 atoms, 7×7×7 k-mesh, bands at 1 k-point): 2 s on 4 vCPUs (AMD EPYC).", "HSE06 single point with band energies (2 atoms, 7×7×7 k-mesh, bands at 3 k-points): 57 s on 16 vCPUs (Intel Xeon).", "HSE06 single point, 3 runs (cell with vacuum): from 2.5 min (20 atoms, 9 k-points) to 23 min (32 atoms, 6 k-points) on 16 vCPUs (AMD EPYC), summing to 29 min.", "Together these used 26 vCPU-hours.", "These runs were for 4 cuts of its faces together."]}}